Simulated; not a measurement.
{"reaction": "Ni(CO)3(PMe3) → Ni(CO)2(PMe3) + CO", "what": "Loss of CO from tricarbonyl(trimethylphosphine)nickel as a neutral molecule, in the gas", "ligands": {"CO": "carbonyl", "PMe3": "trimethylphosphine"}, "about": "Each species is calculated as one uncharged molecule in vacuum, in its lowest form found, whatever its form in a real solid, liquid or vapour. Molecules are chosen to fill series, and some have never been made.", "series": ["Loss of CO from Ni(CO)3Z (Z neutral) as a neutral molecule, in the gas"], "method": {"program": "The DFT code, in Gaussian basis sets, with all electrons and scalar relativity (X2C).", "structures": "Shapes, conformers and spins were searched with the learned potential OrbMol-v2. The lowest few of each spin were then relaxed in PBE0-D3(BJ), which also gave the harmonic vibrations. That used x2c-TZVPPall on C and H, and the energies' basis on other atoms.", "energies": "Single points on those structures, each with a search for lower electronic states, in x2c-TZVPPall (quadruple zeta from K on) with added diffuse functions, and with no counterpoise correction. Open shells are unrestricted, and so is a singlet where that lowers it. Each species has the spin that is lowest in ωB97M-V, which is the main method. ωB97M(2) is a double hybrid.", "CCSD(T)": "On restricted Hartree–Fock orbitals, in x2c-TZVPPall, plus MP2's change on going to x2c-QZVPPall with added diffuse functions. Hf to Hg instead have cc-pwCVTZ-PP and cc-pwCVQZ-PP, with core potentials. The valence is correlated, with any shells just under it, and the rest is frozen. It isn't extrapolated to a complete basis.", "thermal_terms": "An ideal gas at 1 bar, of rigid rotors with PBE0-D3(BJ)'s unscaled harmonic vibrations. The entropy of modes under about 100 cm⁻¹ is damped by Grimme's formula. Only one conformer counts, so entropies and free energies of floppy molecules are rough. All the methods share these terms, and the spin–orbit shift.", "charges_and_bond_orders": "Intrinsic charges and spin populations come from the DFT code's own form of intrinsic atomic orbitals, and bond orders are Wiberg–Mayer indices in similar orbitals.", "spin_orbit_coupling": "Only degenerate radicals' first-order lowering is counted, from their PBE0 orbitals, or for a free atom from the DFT code's built-in PBE atom."}, "check_against_measurements": "On 25 measured binding enthalpies of neutral ligands (mostly CO on transition metals, and amines and ethers on group 13), ωB97M-V is off by a mean of 13 kJ/mol (12%), and misses the marks that were set beforehand. Its changes between like molecules are 52% off, and 23 of the 27 clear ones have the right sign. The other methods' mean errors are PBE0-D3(BJ) 14% (a miss), r²SCAN-D4 17% (a miss), ωB97M(2) 27% (a miss), CCSD(T) 9.9% on 18. CCSD(T)'s leaves out 2 cases with a free Cu atom or opposed spins, withheld by a rule made after this check showed that such values can be far off.", "check_of_the_search": "Of 139 random reactions that were searched again, with 2.5 times the effort and other random starts, 0 of 263 species and 2 of 32 saddles came out over 4 kJ/mol lower. The largest fall in a barrier was 41 kJ/mol (13%). The reaction enthalpies moved by a mean of 0.1 kJ/mol (0.04%). That leaves out 1 whose repeat hadn't ended.", "doubts": ["Some of these results are doubtful; see the notes after them."], "products_less_reactants": {"enthalpy_at_298_K_kJ_per_mol": {"ωB97M-V": 109.4, "PBE0-D3(BJ)": 129.3, "r²SCAN-D4": 157.1, "ωB97M(2)": 168.0, "CCSD(T)": 136.9}, "agreement": "The 5 values agree on its sign. They span 59 kJ/mol, or 54% of ωB97M-V's.", "its_parts_kJ_per_mol": {"ωB97M-V electronic energy": 115.9, "spin–orbit shift": 0.0, "PBE0-D3(BJ) zero-point energy": -9.5, "heating to 298 K": 3.0}, "PBE0-D3(BJ)_entropy_at_298_K_J_per_mol_K": 170, "ωB97M-V_Gibbs_energy_at_1_bar_kJ_per_mol": {"298 K": 59, "500 K": 23, "700 K": -12}, "D3(BJ)_dispersion's_part_of_PBE0's_value_kJ_per_mol": 10.9}, "the_broken_bond_in_PBE0-D3(BJ)": {"ligand": "CO", "distances_Å": {"Ni–C": 1.78}, "bond_order": 0.67, "relaxed_force_constant_N_per_m": 255, "ligand's_intrinsic_charge_e": -0.26, "ligand's_Bader_charge_e": -0.2, "electronic_energy_to_part_the_unrelaxed_fragments_kJ_per_mol": 187, "their_relaxation_afterwards_kJ_per_mol": {"the rest": -49, "the ligand": -2}}, "repeat_with_ωB97M-V's_structures": {"reaction": {"enthalpy_at_298_K_kJ_per_mol": {"ωB97M-V": 109.9, "PBE0-D3(BJ)": 129.2, "r²SCAN-D4": 156.4, "ωB97M(2)": 168.0}, "change_from_the_first_kJ_per_mol": {"ωB97M-V electronic energy": 0.3, "zero-point energy": 0.4}}}, "ceilings_on_the_rate": {"method": "A rough ceiling, as no path was searched: the equilibrium constant, times the rate at which the two products would rejoin if every collision of hard spheres 5 Å across did so, and at most kT/h. A barrier to rejoining, a change of spin or the need to line up makes the real rate lower, perhaps by powers of ten. It's the forward rate alone, in the high-pressure limit, so a small molecule at a reactor's pressure can be far slower, and a surface far faster. The rates aren't checked against measurements, and an error of 10 kJ/mol changes one 8-fold at 300 °C. The methods share their entropies, whose error can be tenfold too, and isn't in the spread.", "200 °C": {"log10_of_the_rate_per_s": {"ωB97M-V": 6.8, "PBE0-D3(BJ)": 4.6, "r²SCAN-D4": 1.6, "ωB97M(2)": 0.4, "CCSD(T)": 3.8}, "spread_across_methods_in_powers_of_ten": 6.5, "in_ωB97M-V": {"set_by": "the products' parting", "ΔH_kJ_per_mol": 108, "log10_of_the_prefactor_of_exp(−ΔH/RT)_per_s": 18.8}}, "300 °C": {"log10_of_the_rate_per_s": {"ωB97M-V": 8.9, "PBE0-D3(BJ)": 7.1, "r²SCAN-D4": 4.6, "ωB97M(2)": 3.6, "CCSD(T)": 6.4}, "spread_across_methods_in_powers_of_ten": 5.3, "in_ωB97M-V": {"set_by": "the products' parting", "ΔH_kJ_per_mol": 107, "log10_of_the_prefactor_of_exp(−ΔH/RT)_per_s": 18.7}}, "400 °C": {"log10_of_the_rate_per_s": {"ωB97M-V": 10.4, "PBE0-D3(BJ)": 8.8, "r²SCAN-D4": 6.7, "ωB97M(2)": 5.8, "CCSD(T)": 8.3}, "spread_across_methods_in_powers_of_ten": 4.5, "in_ωB97M-V": {"set_by": "the products' parting", "ΔH_kJ_per_mol": 106, "log10_of_the_prefactor_of_exp(−ΔH/RT)_per_s": 18.6}}}, "species": [{"species": "Ni(CO)3(PMe3)", "name": "tricarbonyl(trimethylphosphine)nickel", "formula": "C6H9NiO3P", "spin": "singlet", "starts_relaxed": {"by the learned potential": 24, "by DFT, until clearly higher": 3}, "in_PBE0-D3(BJ)": {"bonds_to_the_centre": [{"ligand": "CO", "count": 3, "distances_Å": {"Ni–C": 1.78}, "bond_order": 0.67, "relaxed_force_constant_N_per_m": 255, "ligand's_intrinsic_charge_e": -0.26}, {"ligand": "PMe3", "count": 1, "distances_Å": {"Ni–P": 2.198}, "bond_order": 0.3, "relaxed_force_constant_N_per_m": 136, "ligand's_intrinsic_charge_e": 0.17}], "angles_degrees": {"C–Ni–C": [113], "C–Ni–P": [106]}, "centre's_charge_e": {"intrinsic": 0.6, "Bader": 0.35}, "dipole_moment_D": 4.6, "highest_filled_level_eV": -6.34, "orbital_gap_eV": 5.85, "zero_point_energy_kJ_per_mol": 364.9, "entropy_at_298_K_J_per_mol_K": 507, "strongest_harmonic_infrared_bands_[cm⁻¹,km/mol]": [[491, 89], [959, 40], [968, 154], [2097, 2245], [2160, 316]], "atoms_Å": "Ni 0.000 0.000 0.000; C -0.929 1.204 -0.925; O -1.543 1.975 -1.495; C 1.603 0.594 0.496; O 2.620 0.971 0.844; C 0.068 -1.588 -0.801; O 0.096 -2.615 -1.293; C -2.797 -1.009 1.686; P -1.121 -0.318 1.864; C -0.364 -1.457 3.069; C -1.425 1.164 2.879; H -2.737 -1.975 1.182; H -3.397 -0.342 1.066; H -3.284 -1.137 2.655; H -0.234 -2.436 2.606; H 0.621 -1.083 3.349; H -0.980 -1.560 3.965; H -0.471 1.616 3.152; H -1.983 0.922 3.786; H -1.988 1.892 2.293"}}, {"species": "Ni(CO)2(PMe3)", "name": "dicarbonyl(trimethylphosphine)nickel", "formula": "C5H9NiO2P", "spin": "singlet", "starts_relaxed": {"by the learned potential": 24, "by DFT, until clearly higher": 2}, "in_PBE0-D3(BJ)": {"bonds_to_the_centre": [{"ligand": "CO", "count": 2, "distances_Å": {"Ni–C": 1.754}, "bond_order": 0.8, "relaxed_force_constant_N_per_m": 285, "ligand's_intrinsic_charge_e": -0.25}, {"ligand": "PMe3", "count": 1, "distances_Å": {"Ni–P": 2.181}, "bond_order": 0.38, "relaxed_force_constant_N_per_m": 140, "ligand's_intrinsic_charge_e": 0.14}], "angles_degrees": {"C–Ni–C": [125], "C–Ni–P": [117, 118]}, "centre's_charge_e": {"intrinsic": 0.36, "Bader": 0.3}, "dipole_moment_D": 4.78, "highest_filled_level_eV": -6.07, "orbital_gap_eV": 4.3, "zero_point_energy_kJ_per_mol": 342.0, "entropy_at_298_K_J_per_mol_K": 479, "strongest_harmonic_infrared_bands_[cm⁻¹,km/mol]": [[524, 58], [956, 40], [968, 150], [2071, 1526], [2135, 537]], "atoms_Å": "Ni 0.000 0.000 0.000; C -0.549 -0.328 -1.634; O -0.901 -0.536 -2.700; C 0.095 1.589 0.737; O 0.158 2.629 1.207; C 2.503 -1.888 1.136; P 0.690 -1.687 1.198; C 0.110 -3.366 0.776; C 0.372 -1.632 2.994; H 2.828 -2.733 1.747; H 2.816 -2.050 0.104; H 2.981 -0.977 1.497; H 0.367 -3.582 -0.261; H 0.553 -4.124 1.426; H -0.976 -3.406 0.868; H 0.808 -0.721 3.405; H -0.703 -1.600 3.171; H 0.793 -2.501 3.506"}}, {"species": "CO", "name": "carbon monoxide", "formula": "CO", "smiles": "[C-]#[O+]", "spin": "singlet"}], "notes_on_the_results": {"doubts": ["ωB97M-V's reaction energy is 28 kJ/mol below CCSD(T)'s 143 (both electronic), so the main value is unsure.", "The DFT code warned of Ni(CO)3(PMe3) in CCSD(T) (failed full ci check), so that method's value is less sure."]}, "run_times": ["search over shapes, conformers and spins, with the learned potential OrbMol-v2, 3 runs (2 to 20 atoms): 11 to 144 s each on 4 vCPUs (AMD EPYC, Intel Xeon).", "PBE0-D3(BJ) relaxations and vibrations, in the DFT code, 2 runs (18 to 20 atoms): 373 to 655 s each on 8 vCPUs (AMD EPYC).", "single points in four functionals, with PBE0's charges and bond orders, in the DFT code, 4 runs (18 to 20 atoms): 131 to 307 s each on 8 vCPUs (AMD EPYC, Intel Xeon).", "PBE0-D3(BJ) relaxations and vibrations, in the DFT code (2 atoms): 6 s on 4 vCPUs (AMD EPYC).", "single points in four functionals, with PBE0's charges and bond orders, in the DFT code, 2 runs (2 atoms): 9 to 10 s each on 4 vCPUs (AMD EPYC).", "CCSD(T) in a triple-zeta basis, and MP2 in a quadruple-zeta one, in the DFT code (20 atoms): 30 s on one H200.", "CCSD(T) in a triple-zeta basis, and MP2 in a quadruple-zeta one, in the DFT code (18 atoms): 858 s on 16 vCPUs (AMD EPYC).", "CCSD(T) in a triple-zeta basis, and MP2 in a quadruple-zeta one, in the DFT code (2 atoms): 3 s on 4 vCPUs (AMD EPYC).", "PBE0-D3(BJ) single points of the two unrelaxed fragments, in the DFT code (18 atoms): 15 s on 8 vCPUs (AMD EPYC).", "ωB97M-V relaxation and vibrations, in the DFT code, 2 runs (18 to 20 atoms): 270 to 483 s each on 16 vCPUs (AMD EPYC, Intel Xeon).", "ωB97M-V relaxation and vibrations, in the DFT code (2 atoms): 14 s on 4 vCPUs (AMD EPYC)."]}